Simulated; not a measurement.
{"formula": "PuSn2Sb", "space_group": "P4/mmm", "property": "optical response and colour of a metal", "method": {"name": "r²SCAN+rVV10", "program": "dft", "known_error": "In our tests on 21 metals, its reflectance near 633 nm missed the measured one by 4 percentage points in the median, but by 19 to 28 in copper, TiN and AuAl₂, and in an earlier test by 38 in VN."}, "notes": ["The spectrum is that of independent particles, without local fields or spin–orbit coupling. The free electrons' damping isn't calculated, but taken as 0.1 eV. The transitions between bands are smeared by 0.1 eV, and their lifetimes, which would smooth peaks and dips, are left out.", "A reflectance is a flat surface's at normal incidence, and the colour is that of its mirror reflection in daylight. They and ε are means over polarisations. The film is free-standing and has that mean ε, and the sunlight is AM1.5G. The sphere is far smaller than the wavelength, and a value for a range is a mean over photon energy.", "These are the figures of the magnetic order that is given, and can change much with that order. The plasma energy and colour can be far off if the moments are false. Correlation, which makes the electrons of a narrow f band heavier, is left out, so the real plasma energies are probably lower. Its magnetic order, with its orbitals, has less symmetry than the structure, and so adds to any difference between polarisations. Domains, or warmth, would average that part out. r²SCAN+rVV10 misplaces the f levels of Pu, so the transitions from or to them are unreliable.", "The lowest plasmon is taken as the first energy at which ε₁ rises through zero with an ε₂ under 2, or under 5 if that zero is sharp. The strongest peak of energy loss can lie far higher. Over 8 eV ε₁ often grazes zero, so the plasmon can be many eV wide, and another zero could have counted. Its energy hasn't been tested against measurement.", "The remaining notes are on the crystal's structure and ground state.", "A partly filled 5f shell has several states in r²SCAN, and a calculation can end in one that is up to 0.1 eV per atom above the lowest, with another gap and another ranking of the magnetic orders. In our tests, r²SCAN's volumes for metals with moments on plutonium ran from 6% too small to 10% too large.", "The ground state's moments on plutonium are the spins alone, without the orbital moments that spin–orbit coupling brings. The real moments on plutonium, and their order, may be quite different, and in many such metals they vanish.", "DFT can miss strong correlation in the 5f bands of plutonium, so the real states at the Fermi level may be quite different.", "r²SCAN+rVV10 can give a metal moments that are too large, or that the real one lacks, and can choose the wrong order."], "caution": "The crystal's structure or ground state is in some doubt; see the notes after the results.", "values": {"unscreened_plasma_energy_of_free_electrons_eV": 4.83, "polarisation_of_plasmon_and_onset": "along c", "lowest_plasmon_eV": 14.53, "interband_onset_eV": null, "reflectance_percent": {"450 nm": 60, "550 nm": 67, "633 nm": 70, "650 nm": 71}, "permittivity_at_633_nm": {"ε1": -16, "ε2": 26}, "interband_ε2": {"0.5 eV": 84, "0.75 eV": 62, "1 eV": 57, "1.25 eV": 50, "1.5 eV": 45, "2 eV": 25, "3 eV": 16, "5 eV": 7.6}, "plasmonic_quality_−ε1/ε2_at_633_nm": 0.59, "colour_CIELAB": {"L*": 86, "a*": 0, "b*": 6, "C*": 6}, "sunlight_absorbed_by_an_opaque_piece_percent": 31, "daylight_through_a_10_nm_film_percent": 17, "width_of_hyperbolic_range_eV": null, "absorption_of_a_small_sphere_in_water_um2_per_um3": {"400 to 700 nm": 13, "700 to 1350 nm": 3.0}, "mean_interband_ε2_from_800_to_2500_nm": 58}, "structure": {"cell": {"a": 4.563, "c": 4.873}, "sites": [["Pu", "1a", 0, 0, 0], ["Sn", "2e", 0, 0.5, 0.5], ["Sb", "1c", 0.5, 0.5, 0]], "relaxed_in": "r²SCAN+rVV10", "starting_structure": "a calculated one from the Alexandria database"}, "ground_state": {"method": "r²SCAN+rVV10", "program": "dft", "energy_above_hull_meV_per_atom": 11, "magnetic_order": "antiferromagnetic"}, "notes_on_the_results": {"notes": ["The free electrons' plasma energy is 4.83 eV (4.8 across c and 4.9 along c). The plasmon is given for light polarised along c, where the crystal conducts best. With the transitions between bands, the lowest plasmon lies at 14.53 eV, where that polarisation's ε₁ rises through zero and ε₂, with the free electrons' part, is 0.36.", "For light polarised along c, the ε₂ of the transitions between bands is already over 1 at 0.3 eV, the lowest energy that is looked at, so no onset is given. A clear window, in which it stays under 1 just above the plasmon, is looked for only where the plasmon lies under 5 eV.", "At 633 nm, depending on the polarisation, the reflectance runs from 67 to 74%, a contrast of 7 points.", "The absorption of a small sphere of it in water has no strong, clear peak between 0.5 and 5 eV, but rises to 67 μm² per μm³ by 5 eV. The sphere's plasmon needs ε₁ near −3.5 and a small ε₂.", "Between 0.3 and 8 eV, ε₁ has opposite signs for two polarisations over no range that is 0.05 eV wide, so it isn't hyperbolic.", "The order of its spins splits polarisations that the structure makes alike, so its contrast between polarisations and any hyperbolic range may owe something to that order, and aren't given as values.", "The remaining notes are on the crystal's structure and ground state.", "In its magnetic order, a distortion strains the crystal by up to 0.9%, which is averaged out in the structure that is given.", "Spin–orbit coupling takes the ground state's density of states at the Fermi level from 0.68 to 0.88 per eV per atom. So large a change may come from a sharp peak, and is then unreliable."]}, "run_times": {"this_property": ["r²SCAN+rVV10 single point with independent-particle optics (8 atoms, 448 k-points, 81 empty bands, k·p interpolation between the k-points, spin-polarised): 34 min on 16 vCPUs (AMD EPYC)."]}}